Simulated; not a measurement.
{"formula": "CrSbS2", "space_group": "Pc", "property": "Mössbauer parameters", "of": {"nucleus": "121Sb"}, "method": {"name": "r²SCAN+rVV10", "program": "dft", "known_error": "In our tests its isomer shifts missed 16 measured ones by 0.5 mm/s on average, and its quadrupole couplings missed 83 measured ones of various elements, three of them Sb's, by 10% in the median."}, "notes": ["The parameters are for atoms at rest. Velocities are for the γ ray of 37.13 keV. The coupling is eQVzz, for the ground level's tabulated quadrupole moment Q of −543 mb (Stone, IAEA, INDC(NDS)-0833, 2021).", "The hyperfine field rests on the calculated magnetic order, leaves out its orbital and dipolar parts, and isn't given as a value. At Sb in Pd₂MnSb it was 15% too large (Phys. Rev. C 13, OSTI 7362589).", "The isomer shift is against InSb, from the density at the nucleus by a straight line that is fitted to the measured shifts of 16 sites. In our tests that line put InSb itself at +0.47 mm/s, and not at zero. How well it ranks similar crystals hasn't been tested.", "Spin–orbit coupling is left out, which can move the gradients at and beside Sb. In our tests it moved some heavy elements' by next to nothing, and Bi's in Bi₂Se₃ by over half.", "The gradients are those of the magnetic state, whose order, uneven filling of the orbitals or slight distortion can give a site a gradient or an asymmetry that the structure's symmetry forbids.", "The remaining notes are on the crystal's structure and ground state.", "Without a U, r²SCAN+rVV10 can turn an insulating sulfide or selenide with moments into a metal, as r²SCAN did GaV₄S₈ in our tests, though most such metals had no gap in HSE06 either.", "r²SCAN+rVV10 can give a metal moments that are too large, or that the real one lacks, and can choose the wrong order."], "caution": "Some of these results are doubtful; see the notes after them.", "structure": {"cell": {"a": 7.951, "b": 3.349, "c": 6.096, "beta": 96.03}, "sites": [["Cr", "2a", 0, 0.2409, 0], ["Sb", "2a", 0.4933, 0.4337, 0.7449], ["S", "2a", 0.1681, 0.2677, 0.6961], ["S", "2a", 0.8335, 0.267, 0.3037]], "relaxed_in": "r²SCAN+rVV10", "starting_structure": "a calculated one from the Alexandria database"}, "values": {"sites": {"Sb": {"isomer_shift_mm_per_s": -4.57, "quadrupole_coupling_mm_per_s": -15.03, "Vzz_1e21_V_per_m2": 34.3, "asymmetry": 0.11, "Vzz_axis": "towards a neighbouring S", "contact_hyperfine_field_T": null}}}, "ground_state": {"method": "r²SCAN+rVV10", "program": "dft", "energy_above_hull_meV_per_atom": 40, "magnetic_order": "antiferromagnetic"}, "notes_on_the_results": {"notes": ["At Sb, a coarser mesh of k-points changes the quadrupole coupling by 0.78 mm/s.", "At Sb the calculation gives a contact hyperfine field of size 1.0 T.", "By Löwdin's projections, Sb's valence shell holds 1.85 s and 2.84 p electrons, of which the p orbital along the axis of Vzz holds 0.72 electrons, and the two across it 1.06 each on average. These counts move charge from anions to cations, so they compare only between sites with like neighbours, and to about 0.03 electron. In our tests such counts followed large changes of a gradient, but not always those of about 10%. In a few test crystals an s electron was worth about −19 mm/s of shift, and a p electron +1.", "The remaining notes are on the crystal's structure and ground state.", "The crystal's relaxation began in space group P3m1 with 4 atoms in the primitive cell, and didn't keep that symmetry.", "The pattern of the opposed spins is in doubt, since the order that was lowest in rougher runs seems to lack a change of structure by which the ground state gained.", "Against the structure on which the magnetic orders were first compared, the lowest one's relaxation strains the crystal by up to 6.3% and shifts atoms by up to 2.40 Å."]}, "run_times": {"this_property": ["r²SCAN+rVV10 single point with electric field gradients, 2 runs (16 atoms, spin-polarised): 54 s (576 k-points) and 74 s (320 k-points) on 16 vCPUs.", "r²SCAN+rVV10 single point (16 atoms, 1,000 k-points, spin-polarised): 3.1 min on 16 vCPUs (Intel Xeon).", "Together these used 84 vCPU-minutes."]}}